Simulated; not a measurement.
{"formula": "TlCuMnCl6", "space_group": "C2", "property": "Bader charges", "method": {"name": "r²SCAN+U+rVV10 (U = 3 eV on Cu and 1.7 eV on Mn), with Bader's analysis of the density", "program": "our DFT code", "known_error": "In our tests on over 100 crystals, our DFT code's and VASP's mean charges of an element differed by 0.01 e in the median, and by about 0.3 e at most, in perchlorates, where our DFT code's match a calculation with all the electrons."}, "notes": ["Sites are numbered by element in the order of the structure's list, and are given only where an element's atoms differ by 0.05 e or more.", "A Bader charge is not an oxidation state: in a salt it's usually smaller, and in an alloy it also counts how the atoms share the space.", "Our own script averages the atoms' charges, and gives any maximum of the density on a bond between two like atoms of a non-metal or metalloid to those atoms.", "The values leave out spin–orbit coupling.", "The remaining notes are on the crystal's structure and ground state.", "In our tests on five chlorides and bromides, the gap in r²SCAN with a U was up to 1.5 eV too narrow.", "r²SCAN+U+rVV10 can choose the wrong magnetic order, or give one to a crystal that really has none.", "Where Cu is beyond divalent, the gap and the moments can be false: r²SCAN with a U gave both to LaCuO₃, whose films are paramagnetic metals (Wang et al., arXiv:2504.07369, 2025)."], "values": {"mean_charges_e": {"Tl": 0.81, "Cu": 1.03, "Mn": 1.6, "Cl": -0.57}, "charges_of_unlike_sites_e": {"Cl1": -0.53, "Cl2": -0.59, "Cl3": -0.6}, "mean_basin_volumes_Å3": {"Tl": 31.5, "Cu": 10.8, "Mn": 9.7, "Cl": 29.6}}, "structure": {"cell": {"a": 6.69, "b": 10.34, "c": 6.849, "beta": 94.88}, "sites": [["Tl", "2a", 0, 0, 0], ["Cu", "2b", 0, 0.6822, 0.5], ["Mn", "2b", 0, 0.3433, 0.5], ["Cl", "4c", 0.1163, 0.5137, 0.7048], ["Cl", "4c", 0.1592, 0.1974, 0.7101], ["Cl", "4c", 0.1761, 0.8289, 0.6911]], "relaxed_in": "r²SCAN+U+rVV10 (U = 3 eV on Cu and 1.7 eV on Mn)", "starting_structure": "a calculated one from the Alexandria database"}, "ground_state": {"method": "r²SCAN+U+rVV10", "program": "our DFT code", "energy_above_hull_meV_per_atom": 81, "magnetic_order": "ferromagnetic"}, "notes_on_the_results": {"notes": ["The basins leave out 3% of the cell, where the density is under 0.001 electrons per bohr³."]}, "run_times": {"this_property": ["Our DFT code, r²SCAN+U+rVV10 single point with Bader charges (9 atoms, 192 k-points, spin-polarised): 58 s on 16 vCPUs (Intel Xeon)."]}}